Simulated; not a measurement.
{"formula": "Zr2Ni2As3", "space_group": "C2/m", "property": "plasma frequency and Fermi velocity", "method": {"name": "r²SCAN", "program": "The DFT code and BoltzTraP2 26.3.1", "known_error": "In our tests on 28 metals, its plasma frequencies missed the measured ones by 13% in the median and were mostly too high, most of all in the magnets Fe and FeSn, at 1.7 and 2.6 times the measured."}, "notes": ["BoltzTraP2 interpolated the bands from 1909 irreducible k-points. The sums over the Fermi surface are at 300 K, without spin–orbit coupling. The plasma frequency is Drude's, unscreened. All electrons are taken to have one mean free path λ, which isn't calculated. Correlations that make electrons heavier are left out."], "values": {"plasma_frequency_eV": 2.4, "rms_fermi_velocity_1e5_m_per_s": 2.9, "resistivity_times_mean_free_path_1e-16_ohm_m2": 27.0, "lowest_plasma_frequency_eV": 2.16, "highest_plasma_frequency_eV": 2.54, "resistivity_times_mean_free_path_along_best_axis_1e-16_ohm_m2": 25.5, "resistivity_times_mean_free_path_along_worst_axis_1e-16_ohm_m2": 29.1}, "structure": {"cell": {"a": 13.812, "b": 3.777, "c": 10.681, "beta": 122.97}, "sites": [["Zr", "4i", 0.0905, 0, 0.4399], ["Zr", "4i", 0.241, 0, 0.8485], ["Ni", "4i", 0.0953, 0, 0.1748], ["Ni", "4i", 0.4507, 0, 0.1857], ["As", "4i", 0.1054, 0, 0.9651], ["As", "4i", 0.3321, 0, 0.6753], ["As", "4i", 0.398, 0, 0.3572]], "relaxed_in": "r²SCAN", "starting_structure": "a calculated one from the Alexandria database"}, "ground_state": {"method": "r²SCAN", "program": "dft", "energy_above_hull_meV_per_atom": 37, "magnetic_order": "none"}, "notes_on_the_results": {"notes": ["The plasma frequency is 2.54 eV along b, 2.47 at 17° from c and 2.16 at 17° from the normal to the bc plane, with a root mean square of 2.40. On their own k-mesh, these sums have 0.44 states per eV and atom at the Fermi level.", "The resistivity times λ is 25.5 × 10⁻¹⁶ Ω m² along b, 26.5 at 3° from [10−1] and 29.1 at 14° from [101], with a harmonic mean of 27.0."]}, "run_times": {"this_property": ["r²SCAN single point with band energies, 8 runs (14 atoms, 225 k-points): from 17 s (bands at 111 k-points) to 53 s (bands at 954 k-points) on 16 vCPUs (AMD EPYC), summing to 5.0 min.", "BoltzTraP2, band interpolation and Boltzmann transport, 4 runs (14 atoms, 6 bands): from 3 s (111 irreducible k-points) to 20 s (1,909 irreducible k-points) on 4 vCPUs (AMD EPYC), summing to 30 s.", "Together these used 82 vCPU-minutes."]}}